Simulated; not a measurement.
{"formula": "Cu3TaSe4", "space_group": "P-43m", "property": "piezoelectric response", "method": {"name": "r²SCAN, from the Berry phases and stresses of strained cells, the Born charges and the vibrations at Γ, at 0 K", "program": "dft", "known_error": "In our tests of r²SCAN on three crystals like wurtzite, d₃₃ was 2 to 20% from the measured one, and a soft crystal's coefficients, or those whose electrons' and atoms' parts largely cancel, can be much further off."}, "notes": ["The coefficients are the independent ones of one domain, in Voigt's notation, with x along a and y in the plane of a and b. e is for a held strain, and d for a free crystal.", "The values leave out spin–orbit coupling.", "The remaining notes are on the crystal's structure and ground state.", "r²SCAN puts Cu's and Ag's filled d levels too high, so such a compound's gap is typically 0.6 to 1.1 eV too narrow, and can close."], "structure": {"cell": {"a": 5.668}, "sites": [["Cu", "3c", 0, 0.5, 0.5], ["Ta", "1b", 0.5, 0.5, 0.5], ["Se", "4e", 0.2512, 0.2512, 0.2512]], "relaxed_in": "r²SCAN", "starting_structure": "a calculated one from the Materials Project"}, "values": {"largest_longitudinal_e_C_per_m2": 0.13, "largest_longitudinal_d_pC_per_N": 3.2, "largest_shear_d_pC_per_N": 5.5, "size_of_hydrostatic_d_pC_per_N": 0.0, "largest_longitudinal_g_mV_m_per_N": 52.1, "largest_thickness_coupling_k2_percent": 0.4, "largest_shear_thickness_coupling_k2_percent": 1.0, "largest_clamped_film_e31f_C_per_m2": 0.14, "largest_harvesting_figure_GPa": 0.3, "e_C_per_m2": {"e14": -0.11}, "d_pC_per_N": {"d14": -5.5}, "elastic_constants_GPa": {"C11": 80.0, "C12": 16.5, "C44": 20.3}}, "ground_state": {"method": "r²SCAN", "program": "dft", "energy_above_hull_meV_per_atom": 0, "magnetic_order": "none"}, "notes_on_the_results": {"notes": ["The longitudinal e is largest in size along [111], at −0.13 C/m². Of that, +0.05 comes from the electrons with the atoms held, and −0.18 from the atoms' shifts, to which the vibration at 280 cm⁻¹ (59% Se and 34% Ta, by kinetic energy) gives −0.21.", "A plate's most nearly longitudinal thickness vibration has a coupling k² of up to 0.4%, with the plate's normal along [111]. Along it, the static permittivity with the cell held is 6.8, and the stiffness against stretching is 65 GPa. A shear thickness vibration's k² is up to 1.0%, with the normal along [110].", "In a film that its substrate holds in the plane, the transverse coefficient e₃₁,f, which is the charge on its faces for a stretch in the plane, is up to 0.14 C/m² in size, with the film's normal along (x, y, z) = (0.39, 0.39, 0.83). The harvesting figure e₃₁,f²/ε is up to 0.3 GPa, with the normal along (x, y, z) = (0.39, 0.39, 0.83), where the film's relative permittivity is 6.9.", "In size, the largest longitudinal d is 3.2 pC/N, along [111]. The largest voltage coefficient g of a plate with electrodes on its faces, which is d over the free crystal's permittivity, both along its normal, is 52.1 mV m/N, along [111]. The largest shear coefficient of any cut is 5.5 pC/N in size, with the field along [001], and the shear in the plane normal to the field. The crystal isn't polar, so an equal pressure on all sides gives no polarisation."]}, "run_times": {"this_property": ["r²SCAN DFPT Γ-point phonons, permittivity and Born charges with their ground state (8 atoms, 5×5×5 k-mesh, 8×8×8 k-mesh for the field's response in a reduced basis): 2.4 min on 16 vCPUs (AMD EPYC).", "r²SCAN single point with Berry-phase polarisation, 3 runs (8 atoms, 5×5×5 k-mesh): 27 to 39 s each on 4 vCPUs, summing to 1.7 min.", "Together these used 46 vCPU-minutes."]}}